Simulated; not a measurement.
{"film": "amorphous Ga–Zn oxide (Ga:Zn = 5:1)", "defect": "one or two trapped holes", "series": "Trapped holes in amorphous Ga–Zn oxide (Ga:Zn = 5:1), from site to site", "method": "Plane-wave PAW DFT in our DFT code, at the one k-point (¼, ¼, ¼) and at the film's own fixed lattice. r²SCAN found the structures, with the middle of a smooth cutoff at 330 eV in the searches and then at 540 eV. HSE06, DD-PBE0 and HISS are single points at those structures, at 510 eV. DD-PBE0 has 1/ε∞ = 0.309 of exact exchange, by the film's calculated ε∞, and HISS is a double range-separated hybrid. An even number of electrons was relaxed without spin, and then tested for a lower magnetic state in r²SCAN, but not in the hybrids. \"HSE06, relaxed\" is no single point, but has each structure converged again in HSE06. At each charge DFT relaxed starting structures about the site. Where a first round of those gave a form of the wanted sort, with an even number of electrons, a learned potential proposed more. The lowest form of that sort was taken, which needn't be the lowest in the cell. Where hops were searched, it then settled, step by step, into any lower minimum that it reaches with its charge kept, either over less than 0.2 eV or, if that minimum is no hop away, by a way no higher than its lowest hop. The film wasn't annealed about it. No atom comes or goes, and charge 0 is the perfect film. At +2 two O are bonded, as a peroxide. The first starts lay within about 3.5 Å of the chosen O, and were followed wherever they relaxed to. At +1 one hole is trapped, within 4.2 Å of the chosen O, and may lie on other atoms. A single hole counts as trapped if two atoms have at least 0.45 of its spin in r²SCAN, by Hirshfeld's moments. r²SCAN tends to spread a hole, and to distort the film too little about it. It may find none where a hybrid would, and the hybrids' single points may bind one too weakly. That, or a missed form, would make the correlation energy U too low. So a hole was also relaxed in HSE06 directly, with the metals pushed back from one O near the defect, and the spin set there. It began from r²SCAN's lowest minimum, or from the form with no hole, and r²SCAN's starts may include its result. In \"HSE06, relaxed\", levels and comparisons between sites take the lower of the two forms, unless that hole went over 4.2 Å away. Where it's over 0.1 eV the lower, those comparisons leave out the other methods' values that involve this charge, as a film's means always do. They leave out those values in every method where HSE06's hole didn't stay at the defect, and r²SCAN's lies over 0.2 eV above one that spread or went elsewhere. A formation energy has the Fermi level at the same method's conduction edge and has Kumagai and Oba's correction for a charge's images. A level (q/q′) is the Fermi level at which those charges' lowest forms tie. Unless they say otherwise, levels are counted from the same method's conduction edge in the perfect cell, with its atoms at rest, so a positive one is in the band. The valence edge is that cell's highest filled level, and a level under it means that the holes would rather be in the band. Two charges' forms may lie at different places, and what is calculated from both then includes the energy of that move. The edges are from a 2×2×2 mesh through Γ. Electrons that spread over more than a quarter of the atoms are the band's, and give no value. Atoms' charges and spins, lengths and harmonic wavenumbers are r²SCAN's, the last with all but the defect's own atoms held. A free energy adds the ideal gases, those atoms' modes and an O₂'s spin states, less the chosen O's three modes for each O of the film that those atoms include or replace, and no other change in the film's vibrations or edges. To see whether the glass itself had relaxed, each of r²SCAN's forms was undone and relaxed, which can miss a gain. A form one hop away wasn't, and may include one. It's the end of a hop that was recorded, and others may end lower. In, Ga and Zn count as bonded to O, F or N within 2.65, 2.35 and 2.5 Å, and to Cl within 0.35 more. Two anions are bonded within 2.1 Å, or 2.3 with Cl. A metal's count of O leaves out an added O₂. Its bond to O is broken or made if it passes that length by 0.15 Å on both sides. Coordinates are in Å from the middle of the defect's anions, or from the O that has most of a lone hole, as are a form's distances to the chosen site and to other forms. The film's change leaves out any atom that is added or taken out, with its bonds.", "film's_making": "The film is modelled by 8 cubic, periodic and stoichiometric cells of 174 atoms, with no surface and no hydrogen of their own. A learned potential cooled each from a melt, at 10 K/ps from 1,900 to 700 K, at no pressure. r²SCAN relaxed the cells to zero pressure, though a cube keeps a shear stress of about 1 GPa, and aged them: it put a vacancy (neutral, and +2) or a proton at each O, or a hydride beside each metal atom, relaxed, undid that and relaxed again, and kept any form that was over 0.04 eV lower with no O–O or metal–metal bond. A wider search can still find lower ones. A sputtered or ALD film isn't made so, and its structure may differ.", "known_errors": "At 30 sites of ten such defects in three compositions, r²SCAN's search was repeated with up to twice the starts and other random shakes. Of their 55 forms, 51 kept their energy within 0.05 eV. The other four differed by 0.3 to 0.5 eV (20 to 35% of r²SCAN's mean gap), two each way, so a search can miss a lower form. In cells four times as large, relaxed again in r²SCAN at the lower cutoff and with no new search, 55 formation energies moved by 0.13 eV, and 39 levels by 0.12 (root mean squares; both about 9% of that gap). Those of charged added O, of two holes and of two trapped electrons moved by up to 0.5. One lone hole spread further there. At the same structures, 16 r²SCAN levels differed in VASP by 0.04 eV, and 47 formation energies by 0.08 (root mean squares; 3 and 6% of that gap). From each method's conduction edge, 27 two-electron levels of added O, and of N, F or Cl in an O's place, lay on average 0.60 eV higher in r²SCAN than in the RPA with G₀W₀'s edge, and 0.42 higher in HSE06 (20 and 14% of G₀W₀'s gap). DD-PBE0's and HISS's differed from the RPA's by 2 and 4% of it (root mean squares).", "lab_check": "No energy or level of this defect in an amorphous film was compared with a measurement, so those and their trends with composition are unchecked. We found no sound measured energy of a peroxide of In, Ga or Zn. In crystals, the enthalpies of making Li₂O₂, SrO₂ and BaO₂ from their metals' oxides and O₂ were compared with measured ones, at 298 K and with r²SCAN's harmonic modes. HSE06's were too high by 0.29 eV for each added O (a root mean square; 49% of their size), which misses our bar of 0.2 eV, DD-PBE0's by 49%, HISS's by 41% and r²SCAN's by 27%. HSE06's changes between metals were off by 17% of the measured changes, within our bar of 50%. In crystalline β-Ga₂O₃ a spin resonance is put down to a hole that traps itself on one O, though that is disputed. r²SCAN's search found none there, which is a miss. HSE06's direct relaxation was added after that, and so doesn't count, but traps one, with its level 0.14 eV (3% of the gap) over the valence edge. HSE06's gap of amorphous InGaZnO₄ is 21% under measured ones, and DD-PBE0's and HISS's are 8 to 9% over.", "cell": {"atoms": "Ga60 Zn12 O102", "side_Å": 12.78, "film's_density_g/cm³": 5.2}, "site": "cell 4, site 134, an O that was chosen for having the largest share of its cell's highest filled level in r²SCAN", "that_O_in_the_perfect_film": {"its_metals_(and_how_many_O_each_has)": "Ga at 1.75 Å (4 O), Ga at 1.79 Å (5 O)", "Bader_charge_e": -1.32, "electron's_potential_energy_over_the_mean_at_O_eV": 1.46, "atoms_within_3.5_Å_of_it_xyz": "O 0.00 0.00 0.00; Ga -0.53 -0.17 -1.66; Ga 1.64 -0.21 0.70; O 0.92 -0.76 2.45; O 1.61 1.77 1.33; O -2.33 -0.68 -1.28; O -0.08 1.47 -2.53; O 2.16 -2.04 0.26; O -2.39 -0.55 1.86; Ga -0.88 -1.28 2.68; O 3.09 0.45 -0.47; Ga 0.09 2.83 1.43; O 0.02 -1.48 -2.85; Ga -3.22 -0.18 0.27; O -0.48 3.20 -0.29; O -0.54 -2.85 1.51"}, "cell's_gap_eV": {"r²SCAN": 2.16, "HSE06": 3.33, "DD-PBE0": 4.65, "HISS": 4.38, "HSE06, relaxed": 3.34}, "calculated_static_permittivity_in_the_correction": 11.0, "charges": [{"charge": "+2", "starting_structures": "49, of which 1 shared their charge with a band, or had no bond to hold it", "it_is": "a peroxide ion", "bonds": ["O–O at 1.497 Å"], "its_anions": [{"atom": "O", "its_metals_(and_how_many_O_each_has)": "Ga at 1.92 Å (5 O), Ga at 2.28 Å (5 O)", "Bader_charge_e": -0.7}, {"atom": "O", "its_metals_(and_how_many_O_each_has)": "Ga at 1.85 Å (5 O), Ga at 2.02 Å (6 O)", "Bader_charge_e": -0.72}], "from_the_chosen_site_Å": 1.58, "film's_change": {"furthest_move": "O by 1.15 Å", "move_over_0.5_Å": "5 O and 1 Ga", "bonds_broken": "1 Ga–O and 1 Zn–O", "bonds_made": "4 Ga–O and 1 Zn–O"}, "atoms_within_3.5_Å_xyz": "O 0.27 0.40 -0.58; O -0.27 -0.40 0.58; Ga -1.32 -1.24 -0.69; Ga 0.12 2.30 -0.41; Ga 1.22 -0.94 1.84; O 1.12 0.99 2.35; O -1.05 2.35 1.07; O 2.72 -0.38 0.73; O -2.11 -0.06 -2.01; O -0.37 -2.43 -1.65; Ga 2.56 1.42 1.18; O 0.62 2.01 -2.44; O 1.80 2.78 0.22; Ga -0.92 1.02 -3.03; O -2.76 -1.91 0.19; Zn 0.81 -1.54 -2.96; O 1.47 -2.80 1.36; O 2.47 -0.77 -2.28; Ga -0.40 2.00 2.81", "its_own_atoms'_wavenumbers_cm⁻¹": [868, 621, 475, 315, 286, 206], "formation_energy_eV": {"r²SCAN": 4.38, "HSE06": 4.91, "DD-PBE0": 6.07, "HISS": 6.01, "HSE06, relaxed": 4.93}, "of_which_the_images'_correction_in_r²SCAN_eV": 0.5}, {"charge": "+1", "starting_structures": "11", "atoms_with_at_least_0.1_of_the_hole's_spin": [{"atom": "O", "its_metals_(and_how_many_O_each_has)": "Ga at 1.85 Å (4 O), Ga at 1.92 Å (6 O)", "Bader_charge_e": -0.86, "spin": 0.69}, {"atom": "O", "its_metals_(and_how_many_O_each_has)": "Ga at 1.87 Å (4 O), Ga at 1.92 Å (4 O), Ga at 2.04 Å (6 O)", "Bader_charge_e": -1.22, "spin": 0.21, "from_the_first_Å": 2.41}], "from_the_chosen_site_Å": 0.19, "film's_change": {"furthest_move": "Ga by 0.29 Å", "bonds_made": "1 Ga–O"}, "atoms_within_3.5_Å_xyz": "O 0.00 0.00 0.00; Ga -0.69 -0.18 -1.70; Ga 1.72 -0.29 0.80; O 1.36 1.70 1.05; O 0.73 -0.82 2.44; O -2.40 -0.74 -1.18; O -0.22 1.43 -2.49; O 1.98 -2.11 0.23; O 3.00 0.37 -0.54; Ga -0.10 2.80 1.43; O -0.09 -1.52 -2.79; Ga -1.06 -1.34 2.70; O -2.56 -0.59 1.86; O -0.69 3.16 -0.30; O -0.72 -2.86 1.45; Ga -3.43 -0.21 0.29", "formation_energy_eV": {"r²SCAN": 2.21, "HSE06": 2.64, "DD-PBE0": 3.2, "HISS": 3.15, "HSE06, relaxed": 2.64}, "of_which_the_images'_correction_in_r²SCAN_eV": 0.14, "the_hole_as_it_relaxed_in_HSE06_directly,_with_that_method's_lengths_and_spins": {"atoms_with_at_least_0.1_of_the_hole's_spin": [{"atom": "O", "its_metals_(and_how_many_O_each_has)": "Ga at 1.87 Å (4 O), Ga at 1.95 Å (6 O)", "spin": 0.82}, {"atom": "O", "its_metals_(and_how_many_O_each_has)": "Ga at 1.86 Å (4 O), Ga at 1.89 Å (4 O), Ga at 2.02 Å (6 O)", "spin": 0.1, "from_the_first_Å": 2.49}], "from_the_chosen_site_Å": 0.16, "from_the_other_charges'_forms_Å": {"+2": 1.5}, "film's_change": {"furthest_move": "Ga by 0.29 Å", "bonds_made": "1 Ga–O"}, "formation_energy_eV": {"HSE06, relaxed": 2.64}}}], "between_the_charges'_forms_in_r²SCAN_Å": {"+2 and +1": 1.5}, "levels_from_the_conduction_edge_eV": {"(+2/0)": {"r²SCAN": -2.19, "HSE06": -2.45, "DD-PBE0": -3.04, "HISS": -3.0, "HSE06, relaxed": -2.47}, "(+2/+1)": {"r²SCAN": -2.17, "HSE06": -2.27, "DD-PBE0": -2.87, "HISS": -2.86, "HSE06, relaxed": -2.3}, "(+1/0)": {"r²SCAN": -2.21, "HSE06": -2.64, "DD-PBE0": -3.2, "HISS": -3.15, "HSE06, relaxed": -2.64}}, "those_levels_over_the_valence_edge_eV": {"(+2/0)": {"r²SCAN": -0.03, "HSE06": 0.87, "DD-PBE0": 1.61, "HISS": 1.38, "HSE06, relaxed": 0.88}, "(+2/+1)": {"r²SCAN": -0.01, "HSE06": 1.05, "DD-PBE0": 1.77, "HISS": 1.52, "HSE06, relaxed": 1.05}, "(+1/0)": {"r²SCAN": -0.05, "HSE06": 0.69, "DD-PBE0": 1.45, "HISS": 1.24, "HSE06, relaxed": 0.71}}, "correlation_energy_U,_the_second_electron's_level_less_the_first's_eV": {"r²SCAN": -0.04, "HSE06": -0.37, "DD-PBE0": -0.33, "HISS": -0.29, "HSE06, relaxed": -0.34}, "notes": ["In r²SCAN the level (+2/0) is under the valence edge, so that charge's holes would rather be in the band.", "In r²SCAN the level (+2/+1) is under the valence edge, so that charge's holes would rather be in the band.", "In r²SCAN the level (+1/0) is under the valence edge, so that charge's holes would rather be in the band."], "note_on_the_runs": "A run of rough relaxations has up to four, with the time of all and the steps of the longest.", "run_times": ["rough r²SCAN relaxations of a search, in our DFT code, 32 runs (174 atoms): 87 to 2,041 s each on 4 vCPUs (AMD EPYC, Intel Xeon).", "relaxations with a learned potential, and not DFT (174 atoms): 7 s on one shared H100.", "r²SCAN relaxation and single point, in our DFT code, 2 runs (174 atoms): 190 to 655 s each on 8 vCPUs (AMD EPYC, Intel Xeon).", "single points in HSE06, DD-PBE0, HISS, with the search for lower states, in our DFT code, 2 runs (174 atoms): 62 to 117 s each on one H100.", "HSE06 relaxation and single point, in our DFT code, 3 runs (174 atoms): 23 to 68 s each on one H100.", "r²SCAN force constants by finite differences, in our DFT code, 2 runs (174 atoms): 449 to 726 s each on 8 vCPUs (Intel Xeon).", "r²SCAN relaxation and single point, in our DFT code (174 atoms): 11 s on one H200.", "rough r²SCAN relaxations of a search, in our DFT code (174 atoms): 8 s on one H200.", "single points in HSE06, DD-PBE0, HISS, with the search for lower states, in our DFT code (174 atoms): 35 s on one H200.", "HSE06 relaxation and single point, in our DFT code (174 atoms): 18 s on one H200.", "single points in r²SCAN, HSE06, DD-PBE0, HISS, with the search for lower states, in our DFT code (174 atoms): 113 s on one H200.", "single points in HSE06, with the search for lower states, in our DFT code (174 atoms): 34 s on one H200."]}